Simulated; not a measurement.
{"formula": "Cs3InAs2", "space_group": "Ibam", "property": "Bader charges", "method": {"name": "r²SCAN+rVV10, with Bader's analysis of the density", "program": "our DFT code", "known_error": "In our tests on over 100 crystals, our DFT code's and VASP's mean charges of an element differed by 0.01 e in the median, and by about 0.3 e at most, in perchlorates, where our DFT code's match a calculation with all the electrons."}, "notes": ["A Bader charge is not an oxidation state: in a salt it's usually smaller, and in an alloy it also counts how the atoms share the space.", "Our own script averages the atoms' charges, and gives any maximum of the density on a bond between two like atoms of a non-metal or metalloid to those atoms."], "caution": "The crystal's structure or ground state is in some doubt; see the notes after the results.", "structure": {"cell": {"a": 8.377, "b": 15.709, "c": 7.182}, "sites": [["Cs", "4a", 0, 0, 0.25], ["Cs", "8j", 0.2216, 0.3238, 0], ["In", "4b", 0.5, 0, 0.25], ["As", "8j", 0.1746, 0.5929, 0]], "relaxed_in": "r²SCAN+rVV10", "starting_structure": "a calculated one, made by putting other elements into a structure from the Materials Project or the Crystallography Open Database and relaxing it with the learned potential PET-OMat"}, "values": {"mean_charges_e": {"Cs": 0.68, "In": 0.64, "As": -1.35}, "mean_basin_volumes_Å3": {"Cs": 40.9, "In": 22.5, "As": 43.9}}, "ground_state": {"method": "r²SCAN+rVV10", "program": "our DFT code", "energy_above_hull_meV_per_atom": 3, "magnetic_order": "none"}, "notes_on_the_results": {"notes": ["The remaining notes are on the crystal's structure and ground state.", "At its size, the gap in r²SCAN+rVV10 is typically 20 to 40% too narrow, by our tests, and can be under half the real one."]}, "run_times": {"this_property": ["Our DFT code, r²SCAN+rVV10 single point with Bader charges (12 atoms, 96 k-points): 28 s on 4 vCPUs (AMD EPYC)."]}}